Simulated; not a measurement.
{"property": "migration barrier of a dopant or an impurity", "host": "TiSi2", "host_structure": "C54", "guest": "V", "defect": "V on a site of Ti, paired with a vacancy of Ti", "definition": "The highest point of the lowest path that was found on which the guest can travel without end in at least one direction, counted from the defect's lowest form (a form is a relaxed local minimum). As for diffusion in equilibrium, the path needn't pass through that form, though a guest that starts there has to get out of it first. Only paths on which the vacancy stays within 4.9 Å of the guest's site count, so the path has any way that the vacancy needs round the guest as well as their exchange. At most one host atom may be on a site of another element, and it has to stay near the guest. It leaves out the energy to form the vacancy.", "method": "Plane-wave PAW DFT in our DFT code, on the host's r²SCAN lattice, with the supercell fixed and all atoms free. Forms were relaxed from many starts and joined by climbing-image elastic bands, in r²SCAN at 420 eV, in 96 sites with 2×2×2 k-points. In all it took 25 relaxations and 44 bands in r²SCAN. r²SCAN's barrier is from single points on the deciding structures, at 520 eV with 4×4×4 k-points. The moments were free, from one start in which none was reversed. There is no zero-point, thermal, spin–orbit or added dispersion term.", "known_errors": "r²SCAN missed 10 measured activation energies of solutes in Cu and Al by 0.23 eV on average (at worst 0.56 too low). No other host was checked. The search can miss a lower form or path. A second one, with other random starts and twice the effort, moved 3 of 97 barriers by over 0.1 eV. VASP, on the same structures, came within 0.02 eV of 18 r²SCAN barriers of closed-shell defects in hosts with a gap, on average, and 0.11 at worst.", "migration_barrier_eV": {"r2SCAN": 4.16}, "r2SCAN_barrier_is_for_travel": "along [0 1 1]", "highest_hop_in_which_the_guest_moves": {"top_over_the_lowest_form_eV": {"r2SCAN": 4.16}, "top_over_its_own_lower_end_in_r2SCAN_as_relaxed_eV": 4.13}, "directions": {"about": "These are r²SCAN's as relaxed, and those by extent count from form A. Directions and planes are in the conventional cell, and stand for their equivalents, which together may span more dimensions than one path does. All but the lowest had a lighter search, and so are upper bounds.", "r2SCAN_barriers_by_extent_of_travel_eV": {"along [0 1 1]": 4.13, "in all three dimensions": 4.53}}, "path": {"about": "Structures and energies here are r²SCAN's as relaxed, before the final single points, and energies count from form A. A letter stands for all of a form's copies by symmetry, and a hop may be taken either way. Up to five of the lowest forms are listed, with those on the path. Other atoms than those named may lie well off their sites.", "forms": {"A": {"r2SCAN_energy_eV": 0.0, "is": "V on a site of Ti, with a site of Ti empty 3.2 Å from its own. Nearest to the guest are 10 Si at 2.48 to 2.72 Å."}, "B": {"r2SCAN_energy_eV": 0.06, "is": "V on a site of Ti, with a site of Ti empty 4.8 Å from its own. Nearest to the guest are 10 Si at 2.50 to 2.72 Å."}, "C": {"r2SCAN_energy_eV": 0.07, "is": "V on a site of Ti, with a site of Ti empty 4.9 Å from its own. Nearest to the guest are 10 Si at 2.50 to 2.73 Å."}, "D": {"r2SCAN_energy_eV": 0.09, "is": "V on a site of Ti, with a site of Ti empty 4.8 Å from its own. Nearest to the guest are 10 Si at 2.51 to 2.74 Å."}, "E": {"r2SCAN_energy_eV": 0.18, "is": "V on a site of Ti, with a site of Ti empty 4.7 Å from its own. Nearest to the guest are 10 Si at 2.49 to 2.82 Å."}}, "hops": [{"hop": 1, "between": ["A", "C"], "largest_moves": "Ti by 3.3 Å", "r2SCAN_energies_along_it_eV": [0.0, 0.44, 1.79, 2.86, 3.88, 3.55, 2.59, 1.04, 0.39, 0.07]}, {"hop": 2, "between": ["E", "C"], "largest_moves": "Ti by 3.3 Å", "r2SCAN_energies_along_it_eV": [0.18, 0.63, 1.95, 2.94, 3.85, 3.51, 2.56, 1.02, 0.39, 0.07]}, {"hop": 3, "between": ["E", "D"], "largest_moves": "Ti by 3.3 Å", "r2SCAN_energies_along_it_eV": [0.18, 0.6, 1.88, 2.88, 3.85, 3.53, 2.6, 1.06, 0.42, 0.09]}, {"hop": 4, "between": ["A", "A"], "largest_moves": "V by 3.3 Å", "r2SCAN_energies_along_it_eV": [0.0, 0.56, 2.1, 3.69, 4.13, 3.87, 2.88, 1.67, 0.42, 0.0], "is_the_highest": true, "its_moments_or_occupations_change_on_the_way": true}], "a_sequence_of_hops_that_repeats": [1, 2, 3, 3, 2, 1, 4], "at_the_highest_saddle": "Nearest to the guest are 4 Si at 2.36 to 2.43 Å."}, "r2SCAN_as_relaxed_by_sites_in_the_supercell_eV": {"96": 4.13}, "structures": {"about": "The cells are the host's r²SCAN ones. The atoms are those within 4.5 Å of the guest, in Å from it, as r²SCAN relaxed them. The saddle needn't lie beside the lowest form.", "space_group": "Fddd (70)", "conventional_cell_ang": [[4.78, 0.0, 0.0], [0.0, 8.231, 0.0], [0.0, 0.0, 8.519]], "supercell_ang": [[0.0, 8.231, -8.519], [0.0, -8.231, -8.519], [-9.56, 8.231, 0.0]], "lowest_form": ["V 0.00 0.00 0.00", "Si 1.17 0.67 2.08", "Si -1.20 -0.76 2.06", "Si 1.15 -0.73 -2.10", "Si -1.18 0.68 -2.12", "Si -0.10 -2.68 -0.12", "Si -2.37 1.28 -0.03", "Si 2.36 1.30 -0.04", "Si -2.29 -1.43 -0.12", "Si -0.01 2.71 -0.03", "Si 2.36 -1.36 -0.02", "Ti -1.20 2.03 2.11", "Ti 1.17 -2.10 2.09", "Ti 1.18 2.04 -2.16", "Si 1.19 3.37 2.09", "Si -1.20 3.34 -2.16", "Si -1.18 -3.40 2.10", "Si 3.57 -0.74 2.10", "Si -3.58 0.69 2.10", "Si 3.55 0.69 -2.16", "Si 1.17 -3.43 -2.18", "Si -3.59 -0.75 -2.18", "Si -0.01 1.30 4.23", "Si -0.01 -1.37 4.22", "Si -0.11 -1.44 -4.20", "Si -0.01 1.30 -4.27"], "highest_saddle": ["V 0.00 0.00 0.00", "Si -2.05 -0.41 1.10", "Si 2.05 0.41 -1.10", "Si -0.63 2.04 -1.16", "Si 0.63 -2.04 1.16", "Si -1.78 2.24 1.04", "Si 1.78 -2.24 -1.04", "Si -0.53 0.35 3.05", "Si 0.53 -0.35 -3.05", "Si -2.99 0.40 -1.07", "Si 3.00 -0.40 1.07", "Ti 1.78 3.09 -1.08", "Ti -1.78 -3.10 1.08", "Ti -1.76 1.04 -3.18", "Ti 1.76 -1.04 3.18", "Si -1.70 -1.69 -3.11", "Si 1.70 1.69 3.11", "Si -3.00 -2.41 -1.06", "Si 3.00 2.41 1.06", "Si 0.62 3.85 1.08", "Si -0.62 -3.85 -1.09", "Si 0.63 2.34 -3.25", "Si -0.63 -2.34 3.25", "Ti -2.99 3.12 -1.06", "Ti 2.99 -3.13 1.06", "Ti -4.21 1.03 1.06", "Ti 4.21 -1.03 -1.06"]}, "warnings_in_any_run_including_those_set_aside": {"cutoff_below_recommended": "The cutoff of 420 eV is below the recommended 500 eV.", "lost_moment": "An atom or the cell lost its initial magnetic moment.", "neb_electronic_states": "The barrier may be based on energies from two different electronic states.", "neb_end_point": "The last end point is at least 2.246 eV higher than another geometry on the same side of the energy maximum, so the barrier from this end point is underestimated.", "barrier_in_doubt": "The path is highest at an end point, so it has no barrier, to the accuracy of force_tolerance."}, "run_times": ["a stretch of the search, which is many r²SCAN relaxations and elastic bands, in our DFT code, 9 runs (95 atoms): 745 to 7,084 s each on 16 vCPUs (AMD EPYC).", "r²SCAN single point, at the higher cutoff and on the finer mesh, in our DFT code, 6 runs (95 atoms): 326 to 412 s each on 16 vCPUs (AMD EPYC)."]}